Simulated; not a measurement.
{"material": "amorphous Si₈₄Ti₁₆ oxide", "nominal_atomic_percent": {"O": 66.67, "Si": 28.0, "Ti": 5.33}, "how_its_cells_were_made": "The learned potential PET-MAD-S 1.6 cooled 6 melts of about 100 atoms (starting temperature 4100 to 4500 K) at 90 to 98 K/ps, with its pressure corrected to DFT's, to 45% of their starting temperature, and then to 300 K in a few ps. VASP, in r²SCAN+rVV10 without spin, then relaxed each glass's atoms and volume at 0 K. Springs kept the hot anions from pairing. So fast a quench leaves more disorder than a real glass has, and the composition may really crystallise or unmix.", "cell": "Number 2 of 6. One cell's values scatter about the glass's.", "atoms_in_the_cell": {"O": 68, "Si": 28, "Ti": 6}, "structure": {"method": "A learned potential's quench, last relaxed in r²SCAN+rVV10 by our DFT code.", "cubic_cell_side_angstrom": 11.54, "positions_angstrom": {"O": [[4.74, 2.99, 4.36], [2.4, 3.77, 1.52], [10.21, 9.42, 3.87], [3.59, 9.55, 10.56], [3.85, 0.51, 10.07], [6.77, 5.19, 11.1], [8.27, 8.55, 5.39], [6.07, 0.66, 7.87], [6.92, 0.57, 1.35], [6.27, 4.97, 5.34], [10.01, 6.82, 4.08], [5.85, 10.24, 9.45], [3.5, 7.77, 5.73], [0.15, 11.29, 4.99], [2.36, 8.19, 0.91], [7.32, 2.58, 4.57], [10.62, 0.92, 9.51], [8.2, 7.67, 2.87], [1.11, 4.47, 3.69], [8.89, 1.66, 2.7], [3.94, 1.63, 1.22], [10.77, 7.47, 0.05], [2.78, 10.25, 5.5], [2.13, 2.94, 5.6], [6.64, 9.59, 2.16], [10.26, 9.77, 6.48], [4.94, 4.04, 0.99], [2.75, 10.82, 1.27], [6.25, 2.78, 9.4], [11.32, 8.25, 8.96], [7.26, 0.0, 3.9], [11.12, 4.84, 10.9], [8.05, 0.23, 9.54], [9.32, 0.96, 5.27], [5.96, 2.94, 6.75], [0.67, 5.8, 1.48], [11.32, 1.38, 7.03], [0.87, 8.69, 5.1], [9.14, 1.25, 0.12], [9.62, 5.48, 1.37], [8.92, 3.82, 9.68], [9.24, 4.53, 4.09], [1.58, 1.52, 9.04], [2.89, 6.13, 2.65], [4.85, 11.32, 2.83], [3.94, 2.34, 8.25], [2.9, 8.65, 3.37], [10.19, 5.84, 8.74], [3.64, 10.49, 8.0], [5.66, 7.89, 4.18], [8.95, 8.05, 7.97], [11.44, 2.25, 4.48], [10.88, 6.98, 6.54], [7.73, 10.25, 7.43], [4.75, 7.59, 1.63], [11.38, 4.37, 5.96], [2.68, 1.02, 3.41], [4.19, 0.71, 5.99], [8.46, 5.81, 6.36], [6.88, 5.54, 2.2], [1.02, 9.87, 11.04], [9.81, 10.28, 10.75], [6.69, 5.24, 8.12], [11.32, 3.38, 8.74], [6.03, 7.21, 6.64], [7.46, 3.16, 1.07], [3.18, 2.98, 10.69], [5.25, 9.7, 6.09]], "Si": [[8.11, 1.68, 1.27], [4.25, 10.58, 9.51], [3.51, 0.4, 2.15], [6.43, 11.14, 2.56], [8.22, 1.31, 4.14], [9.16, 8.22, 4.07], [10.94, 5.92, 0.53], [6.49, 4.48, 1.0], [0.05, 1.8, 8.57], [6.07, 3.36, 5.21], [11.19, 9.77, 5.14], [10.39, 7.27, 8.04], [3.09, 1.85, 9.53], [1.77, 5.01, 2.33], [3.63, 3.12, 0.71], [6.87, 5.81, 6.62], [4.01, 10.71, 6.44], [0.76, 3.53, 4.95], [3.22, 7.62, 2.15], [2.47, 8.78, 4.92], [5.54, 2.17, 8.07], [9.42, 0.28, 10.38], [10.4, 4.45, 9.51], [8.77, 9.18, 6.83], [2.46, 9.64, 0.18], [10.93, 1.09, 5.48], [5.11, 8.12, 5.7], [6.97, 11.07, 8.59]], "Ti": [[11.07, 8.97, 10.6], [3.39, 1.87, 4.85], [10.07, 5.59, 5.55], [7.19, 4.32, 9.57], [8.73, 5.69, 2.89], [6.28, 7.87, 2.54]]}}, "density": {"method": "The volume that VASP's r²SCAN+rVV10 gave after the learned potential's quench.", "known_error": "It was 4% from the measured density (root mean square) in 45 oxide glasses and dense films.", "g_per_cm3": 2.34}, "thermal_conductivity": {"method": "Calculated by the harmonic theory of Allen and Feldman, in r²SCAN+rVV10 without spin, by our plane-wave PAW DFT code. That relaxed the cell's atoms again at its volume, to 0.003 eV/Å, and found its force constants by perturbation theory, at 500 eV and Γ. They were interpolated to 4×4×4 wavevectors, with the long-ranged forces of the Born charges. A mode's diffusivity sums its couplings to the others by the heat flux, and we gave that sum's delta function a Gaussian's standard deviation of 1.4 meV, which is four spacings of the lower half of the modes. The modes have Bose–Einstein statistics, and the structure is frozen at every temperature. Anharmonicity, the long free paths of sound waves, any electrons' heat and a film's interfaces are left out.", "known_error": "It usually reads low, and it failed its check on films. For about 55 bulk oxide glasses at room temperature, it gave a median 0.8 of the measured value, and 0.65 to 1.1 for eight in ten. About a quarter of those were measured as diffusivities, which we multiplied by our own heat capacities. For 19 oxide and nitride films the median was 0.8 too, but that range was 0.5 to 1.6, and it predicted the changes between one laboratory's films no better than assuming none. In–Zn and In–Ga–Zn oxides read 0.45 to 0.75, and no oxide of Hf or Zr could be checked. Other temperatures are nearly unchecked, and the cold values can be much lower still, as Si₃N₄'s was at 100 K.", "at_300_k_w_per_m_k": 0.942, "along_x_y_and_z_at_300_k_w_per_m_k": [1.04, 0.916, 0.87], "by_temperature_w_per_m_k": {"100 K": 0.495, "150 K": 0.672, "200 K": 0.792, "250 K": 0.878, "300 K": 0.942, "400 K": 1.03, "500 K": 1.09, "600 K": 1.12}}, "dielectric_response": {"method": "Perturbation theory in r²SCAN+rVV10 by our DFT code, on a shifted 2×2×2 mesh, with the ions' part from the harmonic modes at Γ. One soft mode can dominate that part in a cell.", "known_error": "These weren't themselves checked against measurements. In 356 oxide cells both constants were a median 2% above those of a method in VASP, whose static constant erred by about 25% against measured oxides. That one was 1.6 to 1.8 times too high for five of nine films with much La or Zr, and only 0.4 to 0.6 of the four highest measured constants, those of Nb₂O₅, SrTa₂O₆, LaLuO₃ and a bismuth borate.", "electronic_dielectric_constant": 2.4, "static_dielectric_constant": 4.69, "mean_born_charges_e": {"O": -1.73, "Si": 3.41, "Ti": 3.73}}, "run_times": ["r²SCAN+rVV10 relaxation, perturbation theory with a field and Allen–Feldman sums in our DFT code (102 atoms): 517 s on 16 vCPUs (AMD EPYC)."]}